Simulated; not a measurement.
{"formula": "AgScSe2", "space_group": "P-3m1", "property": "point defect", "of": {"defect": "Sc on Ag's site"}, "method": {"name": "r²SCAN supercell at one k-point, searched from several starting structures in PBEsol, corrected for its size, and set against HSE06's band edges", "program": "VASP 6.6.1, with our DFT code for the band edges and the permittivity, and pydefect 0.10.1 for the correction"}, "notes": ["Charges from +2 to 0 were calculated, in a supercell of 48 atoms whose images lie 10.2 Å apart. There, at one mean-value k-point, away from Γ, VASP relaxed ten defect structures with PBEsol, and then, with r²SCAN, the best at each charge that the defect held. A relaxation stops, often at its first step in the second functional, once it is predicted to gain under 4 meV more in the first or 8 meV in the second, and that gain is counted. One that runs out of steps may have up to 50 meV left. The size correction (after Kumagai and Oba) uses a static permittivity of 16 to 27 by axis.", "Where Sc has a partly filled d or f shell, its levels are less sure, since r²SCAN misplaces such a shell.", "Only the nearest neighbours are listed, so longer bonds may be left out.", "The remaining notes are on the crystal's structure and ground state.", "r²SCAN puts Cu's and Ag's filled d levels too high, so such a compound's gap is typically 0.6 to 1.1 eV too narrow, and can close."], "caution": "Some of these results are doubtful; see the notes after them.", "structure": {"cell": {"a": 3.896, "c": 6.627}, "sites": [["Ag", "1a", 0, 0, 0], ["Sc", "1b", 0, 0, 0.5], ["Se", "2d", "1/3", "2/3", 0.2683]], "relaxed_in": "r²SCAN", "starting_structure": "a calculated one from the Materials Project"}, "values": {"host_band_gap_eV": 1.52, "stable_charges": [2, 1, 0], "further_charges_may_be_stable": true, "transition_levels": [{"charges": "+2/+1", "above_valence_band_eV": 1.1, "below_conduction_band_eV": 0.42}, {"charges": "+1/0", "above_valence_band_eV": null, "below_conduction_band_eV": null}], "formation_energy_with_fermi_level_at_valence_band_top_eV": {"+2": -0.11, "+1": 0.99, "0": null}, "formation_energy_with_fermi_level_in_mid_gap_eV": 1.41, "growth_for_these_energies": {"favours_the_defect": "most", "chemical_potentials_from_elements_at_0_K_eV": {"Sc": -4.33, "Ag": 0.0}, "in_equilibrium_with": ["elemental Ag", "solid Sc₂Se₃ from the Materials Project"]}, "opposite_growth": {"chemical_potentials_from_elements_at_0_K_eV": {"Sc": -4.86, "Ag": -0.18}, "in_equilibrium_with": ["solid Ag₂Se from the Materials Project", "solid AgSe₂ (structure by analogy)"], "adds_to_formation_energy_eV": 0.36}, "unpaired_electrons": {"+2": 0, "+1": 1}, "capture_of_a_carrier": {"charge_before": 1, "captures": "hole", "zero_phonon_line_eV": 1.1, "relaxation_energy_eV": 0.23, "mean_phonon_energy_meV": 26, "huang_rhys_factor": 8.7, "classical_barrier_to_nonradiative_capture_eV": 0.82, "emission_peak_if_radiative_eV": 0.87, "emission_width_at_300_K_eV": 0.27}}, "ground_state": {"method": "r²SCAN", "program": "our DFT code", "energy_above_hull_meV_per_atom": 0, "magnetic_order": "none"}, "notes_on_the_results": {"notes": ["Aligned by the mean electrostatic potential, HSE06's valence-band top lies 0.27 eV below r²SCAN's, and its conduction-band bottom 0.26 eV above r²SCAN's, whose gap is 0.98 eV with the supercell's settings. Unless it is said below, a deep level stays put while those edges move, so its depth changes by that edge's shift.", "The level (+1/0) isn't given: a further electron may well be held like the one before it, but this method can't show how deeply. It isn't known whether the defect can turn negative.", "At a charge of +2, it has 6 Se at 2.76 Å and 2 Sc at 3.47 Å, where Ag had 6 Se at 2.87 Å and 2 Sc at 3.31 Å. At a charge of +1, with one unpaired electron and 46% of the atoms' spin on one Sc, it has 6 Se at 2.80 Å and 2 Sc at 3.38 Å, where Ag had 6 Se at 2.87 Å and 2 Sc at 3.31 Å.", "At a charge of +1 the defect can capture a hole from the valence-band top, which frees 1.10 eV. The atoms then move, by 1.8 amu^½ Å in mass-weighted distance, and give 0.23 eV to phonons, so the emission peaks at 0.87 eV. Of that relaxation, 0.13 eV is the correction for the cell's size, mostly for the ions' polarisation beyond it. The motion and its forces are only those within the cell. By the forces that set off that motion, the phonons' mean energy is 26 meV, and so the Huang–Rhys factor is 8.7. That makes the band 0.18 eV wide at half its height in the cold, and 0.27 eV at 300 K. The two states' parabolas cross 0.82 eV up, which is the classical barrier to capture without light. Any error in HSE06's gap passes into these energies. Stiff modes rule the phonons' mean energy, so the Huang–Rhys factor is a lower bound. In our tests in GaN, this method's emission peaks were 0.15 to 0.9 eV too low.", "These further numbers aren't settled. By r²SCAN's own states, at +2, +1 and 0, (+1/0) lies 0.48 eV inside the conduction band. A carrier in a wide orbital is counted from its band edge there, and moves with it from r²SCAN to HSE06. The energy of so spread an electron depends on the cell. At its one k-point, the perfect crystal's lowest empty level lies 0.34 eV above the conduction-band bottom.", "These numbers aren't settled, and are only for information. With the Fermi level at the valence-band top, the formation energy came out at 2.49 eV or less at a charge of 0. A bound isn't a run's energy, but that of the next charge with a weakly bound carrier added.", "With the Fermi level less than 0.06 eV above the valence-band top its energy is below zero, so it would form until it had pushed the Fermi level back."], "on_the_method": {"known_error": "This sort of defect wasn't checked systematically, but donors' levels deeper than 0.1 eV were 0.4 eV from measured ones on average, and anion vacancies' 0.6 eV; formation energies were 0.5 eV off for Schottky and Frenkel pairs, nearly all in halides, and a like calculation of neutral oxygen vacancies was 0.8 eV off."}}, "run_times": {"this_property": ["Our DFT code, r²SCAN single point (4 atoms, 144 k-points): 5 s on 4 vCPUs (AMD EPYC).", "Our DFT code, HSE06 single point with band energies (4 atoms, 196 k-points, bands at 3 k-points): 34 s on 16 vCPUs (AMD EPYC).", "Our DFT code, r²SCAN single point with band energies (4 atoms, 243 k-points, bands at 4 k-points): 5 s on 4 vCPUs (AMD EPYC).", "Our DFT code, r²SCAN DFPT Γ-point phonons, permittivity and Born charges with their ground state (4 atoms, 196 k-points, 405-point k-mesh for the density and further k-points of its own for the field's response): 72 s on 4 vCPUs (AMD EPYC).", "pydefect, finite-size charge corrections, 10 runs: 2 to 4 s each on 4 vCPUs (AMD EPYC), summing to 24 s.", "Its runs, timed or not, include those on the perfect crystal, and any on an element, but not those behind its hull of competing phases."]}}